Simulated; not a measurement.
{"material": "amorphous SiO₂ on Ge", "family": "amorphous insulators on silicon, germanium and other cubic channels", "design": {"channel": "Ge", "host": "Si", "guest": null, "share": 0.2, "nitrogen": 0}, "what": "one periodic stack of amorphous SiO₂ and Ge(001), with two interfaces", "formula": "Ge88O110Si47", "method": "A stack is periodic, with two abrupt interfaces on Ge(001), and has no native oxide, interlayer, hydrogen or fixed charge. The insulator has just enough extra anions to take the electrons of the faces' cut bonds. The insulator was melted and quenched between the faces by the learned potential PET-MAD, with every mass set to 25 u, under restraints that keep the channel whole, its back bonds free of anions, the anions apart and the film unpolarised. Then r²SCAN relaxed it for up to about eight steps at one k-point, with the channel's inner planes held, and lined up the two sides by the potentials at their atoms. The insulator's edges are medians over 6 cells of the glass alone, which PET-MAD quenched and r²SCAN relaxed. They are from PBE0 with 1/ε∞ of exact exchange, in one snapshot of PET-MAD's zero-point and 300 K vibrations. The channel's edges are HSE06's at r²SCAN's lattice, with the valence edge raised as spin–orbit coupling raises r²SCAN's. The code is our DFT code, but for the channel's lattice and spin–orbit shift and the glass's ε∞, which are VASP's.", "check_against_measurements": {"summary": "This method failed its check, against internal photoemission from one group on 12 channels and photoemission from seven groups on silicon. Between channels, a change in the insulator's conduction edge over the channel's valence edge was 0.68 eV off (root mean square), where 0.5 was allowed and predicting no change gives 0.70. A change of insulator was 0.69 eV off for electrons, against 0.64, and 0.87 for holes, against 0.92. Without silica, both were about twice as far off as predicting no change. Against internal photoemission, the conduction edges of insulators other than silica lay 0.5 eV too low on silicon, on average, and 0.5 eV too high on germanium. Barriers for holes were 0.7 eV too high on average, and Al₂O₃'s and HfO₂'s on silicon 0.9 to 2.3 eV too high. Nine of the alloy channels weren't compared, SiGe among them. The channel's gap, which the barrier for electrons subtracts, is unchecked, as are the density, the permittivity and the bonds.", "properties": {}}, "caveats": ["The potential feels no long-range field, and it sets where the ions near the interface end up, and so the interface's dipole. Melting eight pairs again in r²SCAN moved their mean barriers by up to 0.7 eV, and the standard errors leave that out.", "A stack has a gap if r²SCAN gives it over 0.3 eV at its one k-point. The others are averaged in, and the mean is unsound if they are the majority.", "By our own rule, a cell is partly crystallised if its cations' strongest Bragg peak is over half a perfect crystal's. Glassy ones have 0.15 to 0.4 of it, and some lie between.", "The hybrid's gaps of these glasses can miss those of real films by about 2 eV either way. Silica's is 9.9 eV against a measured 8.9 (Afanas'ev and Stesmans, 2000)."], "this_stack": {"electron_barrier_ev": 4.131, "hole_barrier_ev": 5.08, "r2scan_gap_at_one_k_point_ev": 0.599}, "mean_of_all_stacks": {"electron_barrier_ev": 4.384, "hole_barrier_ev": 4.828, "percent_with_a_gap": 60.0}, "partly_crystallised": false, "strongest_bragg_peak_of_the_cations": 0.172, "mean_atom_of_the_channel_faces": {"bonds_to_insulator_anions": 2.062, "bonds_to_insulator_cations": 0.0, "bonds_along_the_face": 0.0, "share_with_under_four_bonds": 0.062}, "largest_force_left_ev_angstrom": 0.316, "quench_ps": 13.8, "structure_from_learned_potential": {"lattice_angstrom": [[11.361, 0.0, 0.0], [0.0, 11.361, 0.0], [0.0, 0.0, 32.805]], "sites_fractional": [["Ge", 0.9929, 0.9847, 0.4115], ["Ge", 0.2726, 0.3165, 0.4499], ["Ge", 0.976, 0.5081, 0.4308], ["Ge", 0.2862, 0.7742, 0.4266], ["Ge", 0.4765, 0.0127, 0.4398], ["Ge", 0.7919, 0.2715, 0.4288], ["Ge", 0.5125, 0.4799, 0.4302], ["Ge", 0.7785, 0.7876, 0.4254], ["Ge", 0.1333, 0.3866, 0.3949], ["Ge", 0.3598, 0.1491, 0.3924], ["Ge", 0.1354, 0.8609, 0.3813], ["Ge", 0.392, 0.6216, 0.3894], ["Ge", 0.6351, 0.3639, 0.387], ["Ge", 0.878, 0.1339, 0.3802], ["Ge", 0.6156, 0.8979, 0.3925], ["Ge", 0.8682, 0.6308, 0.3842], ["Ge", 0.0135, 0.2618, 0.3458], ["Ge", 0.2573, 0.0072, 0.3463], ["Ge", 0.9995, 0.7452, 0.3429], ["Ge", 0.2549, 0.5042, 0.3479], ["Ge", 0.4985, 0.2457, 0.3466], ["Ge", 0.747, 0.002, 0.3449], ["Ge", 0.5088, 0.7555, 0.3473], ["Ge", 0.7476, 0.4985, 0.3449], ["Ge", 0.125, 0.125, 0.303], ["Ge", 0.375, 0.375, 0.303], ["Ge", 0.125, 0.625, 0.303], ["Ge", 0.375, 0.875, 0.303], ["Ge", 0.625, 0.125, 0.303], ["Ge", 0.875, 0.375, 0.303], ["Ge", 0.625, 0.625, 0.303], ["Ge", 0.875, 0.875, 0.303], ["Ge", 0.0, 0.0, 0.2597], ["Ge", 0.25, 0.25, 0.2597], ["Ge", 0.0, 0.5, 0.2597], ["Ge", 0.25, 0.75, 0.2597], ["Ge", 0.5, 0.0, 0.2597], ["Ge", 0.75, 0.25, 0.2597], ["Ge", 0.5, 0.5, 0.2597], ["Ge", 0.75, 0.75, 0.2597], ["Ge", 0.125, 0.375, 0.2164], ["Ge", 0.375, 0.125, 0.2164], ["Ge", 0.125, 0.875, 0.2164], ["Ge", 0.375, 0.625, 0.2164], ["Ge", 0.625, 0.375, 0.2164], ["Ge", 0.875, 0.125, 0.2164], ["Ge", 0.625, 0.875, 0.2164], ["Ge", 0.875, 0.625, 0.2164], ["Ge", 0.0, 0.25, 0.1732], ["Ge", 0.25, 0.0, 0.1732], ["Ge", 0.0, 0.75, 0.1732], ["Ge", 0.25, 0.5, 0.1732], ["Ge", 0.5, 0.25, 0.1732], ["Ge", 0.75, 0.0, 0.1732], ["Ge", 0.5, 0.75, 0.1732], ["Ge", 0.75, 0.5, 0.1732], ["Ge", 0.125, 0.125, 0.1299], ["Ge", 0.375, 0.375, 0.1299], ["Ge", 0.125, 0.625, 0.1299], ["Ge", 0.375, 0.875, 0.1299], ["Ge", 0.625, 0.125, 0.1299], ["Ge", 0.875, 0.375, 0.1299], ["Ge", 0.625, 0.625, 0.1299], ["Ge", 0.875, 0.875, 0.1299], ["Ge", 0.999, 0.0022, 0.0834], ["Ge", 0.2575, 0.2505, 0.0813], ["Ge", 0.0096, 0.4944, 0.0857], ["Ge", 0.2386, 0.7623, 0.0865], ["Ge", 0.5121, 0.992, 0.0858], ["Ge", 0.7435, 0.2497, 0.0837], ["Ge", 0.4976, 0.5022, 0.0844], ["Ge", 0.7533, 0.7443, 0.0854], ["Ge", 0.1331, 0.3849, 0.0353], ["Ge", 0.3986, 0.1177, 0.041], ["Ge", 0.1173, 0.8768, 0.0359], ["Ge", 0.3643, 0.6351, 0.047], ["Ge", 0.6203, 0.3778, 0.0381], ["Ge", 0.8605, 0.1138, 0.0389], ["Ge", 0.632, 0.8632, 0.0393], ["Ge", 0.8829, 0.6189, 0.0444], ["Ge", 0.9756, 0.2642, 0.002], ["Ge", 0.284, 0.9852, 0.9966], ["Ge", 0.9842, 0.7298, 0.9894], ["Ge", 0.2285, 0.5615, 0.9939], ["Ge", 0.5355, 0.2262, 0.9903], ["Ge", 0.7739, 0.9451, 0.9875], ["Ge", 0.4709, 0.7666, 0.0012], ["Ge", 0.7802, 0.4761, 0.0001], ["O", 0.9501, 0.641, 0.9455], ["Si", 0.843, 0.3193, 0.5894], ["O", 0.0314, 0.2476, 0.6747], ["O", 0.1877, 0.8328, 0.598], ["Si", 0.9843, 0.5498, 0.7109], ["Si", 0.1512, 0.7485, 0.7326], ["O", 0.0096, 0.2076, 0.4954], ["O", 0.389, 0.775, 0.632], ["O", 0.1386, 0.6869, 0.9847], ["O", 0.3691, 0.7657, 0.5525], ["O", 0.512, 0.9154, 0.7999], ["Si", 0.8999, 0.4378, 0.7903], ["O", 0.8846, 0.6298, 0.5481], ["O", 0.4011, 0.0357, 0.665], ["O", 0.3458, 0.2692, 0.794], ["Si", 0.9108, 0.6911, 0.5054], ["O", 0.6801, 0.3347, 0.8982], ["Si", 0.1872, 0.3359, 0.8964], ["Si", 0.0495, 0.3609, 0.6466], ["Si", 0.5583, 0.3948, 0.8846], ["O", 0.3693, 0.904, 0.422], ["Si", 0.6337, 0.9729, 0.8964], ["O", 0.9547, 0.0685, 0.82], ["O", 0.2293, 0.3285, 0.9452], ["Si", 0.5331, 0.058, 0.6834], ["O", 0.4008, 0.0822, 0.8348], ["Si", 0.4953, 0.6074, 0.8442], ["O", 0.9365, 0.4508, 0.7426], ["O", 0.0481, 0.304, 0.8929], ["O", 0.6425, 0.1132, 0.8885], ["Si", 0.44, 0.5881, 0.9313], ["Si", 0.994, 0.938, 0.7005], ["O", 0.6899, 0.3014, 0.7368], ["O", 0.7798, 0.4369, 0.5724], ["O", 0.5656, 0.2078, 0.7977], ["O", 0.2901, 0.7431, 0.4791], ["Si", 0.8247, 0.6147, 0.9248], ["Si", 0.6238, 0.1839, 0.7545], ["O", 0.1166, 0.2343, 0.8095], ["O", 0.2231, 0.7827, 0.7728], ["O", 0.4442, 0.2275, 0.9461], ["O", 0.5006, 0.9328, 0.8848], ["O", 0.0187, 0.4817, 0.6693], ["O", 0.685, 0.9486, 0.9417], ["Si", 0.9816, 0.1948, 0.7993], ["O", 0.7679, 0.7371, 0.9083], ["O", 0.719, 0.0783, 0.755], ["O", 0.9759, 0.8139, 0.5136], ["O", 0.7345, 0.5484, 0.955], ["Si", 0.9935, 0.1842, 0.9135], ["O", 0.1158, 0.0019, 0.5098], ["Si", 0.0711, 0.1879, 0.7173], ["O", 0.1829, 0.263, 0.7354], ["O", 0.3859, 0.3393, 0.5399], ["O", 0.3066, 0.5664, 0.947], ["O", 0.5726, 0.5009, 0.7281], ["O", 0.5164, 0.6704, 0.9619], ["O", 0.2214, 0.4492, 0.8693], ["Si", 0.3323, 0.0654, 0.6227], ["Si", 0.5797, 0.7994, 0.7841], ["O", 0.8392, 0.7233, 0.8327], ["O", 0.227, 0.4979, 0.5645], ["O", 0.8846, 0.0244, 0.5152], ["O", 0.8518, 0.1823, 0.9089], ["Si", 0.2138, 0.3058, 0.7827], ["Si", 0.3231, 0.6886, 0.664], ["O", 0.8801, 0.3704, 0.9784], ["Si", 0.7262, 0.9524, 0.7318], ["O", 0.6182, 0.5404, 0.4663], ["O", 0.6619, 0.6158, 0.5456], ["O", 0.1828, 0.3711, 0.6305], ["O", 0.4432, 0.6546, 0.8872], ["O", 0.9802, 0.5278, 0.8184], ["O", 0.3281, 0.8519, 0.8403], ["O", 0.6165, 0.9495, 0.6983], ["O", 0.2283, 0.4257, 0.4865], ["O", 0.9731, 0.3481, 0.605], ["O", 0.8761, 0.3951, 0.4447], ["Si", 0.629, 0.2495, 0.6328], ["Si", 0.9966, 0.9467, 0.5307], ["Si", 0.8773, 0.1669, 0.5099], ["O", 0.3573, 0.1938, 0.6039], ["Si", 0.6385, 0.6469, 0.4985], ["O", 0.2691, 0.218, 0.887], ["O", 0.3753, 0.9696, 0.5884], ["O", 0.2457, 0.5966, 0.6372], ["O", 0.8979, 0.8595, 0.9732], ["Si", 0.8112, 0.8144, 0.87], ["O", 0.9269, 0.8923, 0.8766], ["O", 0.6516, 0.6764, 0.6844], ["O", 0.2013, 0.4479, 0.7901], ["O", 0.384, 0.8769, 0.9764], ["O", 0.0548, 0.0735, 0.8901], ["O", 0.4255, 0.3567, 0.4464], ["O", 0.704, 0.8438, 0.7633], ["Si", 0.6486, 0.4009, 0.705], ["Si", 0.1188, 0.1214, 0.4826], ["O", 0.1899, 0.0469, 0.6261], ["O", 0.2438, 0.1889, 0.4807], ["O", 0.7543, 0.4674, 0.6802], ["O", 0.01, 0.9607, 0.5788], ["O", 0.0399, 0.8345, 0.7293], ["O", 0.6027, 0.1152, 0.6447], ["O", 0.8446, 0.2301, 0.5514], ["O", 0.8429, 0.5384, 0.8833], ["Si", 0.3302, 0.8352, 0.5927], ["O", 0.0942, 0.0801, 0.436], ["Si", 0.4262, 0.3076, 0.5866], ["O", 0.5757, 0.7037, 0.8205], ["O", 0.7692, 0.7144, 0.4824], ["O", 0.2385, 0.7636, 0.6934], ["Si", 0.2428, 0.5313, 0.8291], ["O", 0.0176, 0.9011, 0.653], ["O", 0.8861, 0.6452, 0.6943], ["O", 0.3971, 0.5607, 0.5136], ["O", 0.5272, 0.7363, 0.4934], ["O", 0.097, 0.6165, 0.7295], ["O", 0.2622, 0.0798, 0.9535], ["O", 0.3811, 0.5602, 0.8187], ["O", 0.7684, 0.2613, 0.6255], ["O", 0.584, 0.4988, 0.8521], ["O", 0.9817, 0.6095, 0.4735], ["O", 0.4967, 0.4579, 0.9236], ["Si", 0.1021, 0.9366, 0.616], ["O", 0.11, 0.8975, 0.8322], ["Si", 0.8561, 0.583, 0.8371], ["Si", 0.4448, 0.214, 0.8243], ["O", 0.0831, 0.0492, 0.7066], ["O", 0.4741, 0.3012, 0.8615], ["Si", 0.2613, 0.4763, 0.6127], ["O", 0.1831, 0.6615, 0.8361], ["O", 0.8946, 0.3052, 0.8082], ["O", 0.5653, 0.282, 0.5895], ["Si", 0.7681, 0.6068, 0.67], ["Si", 0.0149, 0.9827, 0.8549], ["O", 0.4238, 0.6156, 0.6864], ["Si", 0.3931, 0.7029, 0.5103], ["Si", 0.2083, 0.7975, 0.8221], ["O", 0.8531, 0.9501, 0.7083], ["O", 0.7792, 0.51, 0.802], ["Si", 0.4348, 0.9457, 0.8411], ["O", 0.7084, 0.9071, 0.8604], ["O", 0.5793, 0.3373, 0.6674], ["O", 0.9669, 0.1857, 0.7502], ["O", 0.395, 0.4261, 0.6122], ["O", 0.0287, 0.1777, 0.961], ["O", 0.6729, 0.1948, 0.9643], ["O", 0.5132, 0.7311, 0.7467], ["Si", 0.3064, 0.2048, 0.9358], ["Si", 0.5413, 0.6336, 0.7131], ["O", 0.5221, 0.1483, 0.7212], ["Si", 0.7133, 0.2075, 0.9164], ["O", 0.7778, 0.1939, 0.4752], ["Si", 0.3074, 0.4538, 0.5266], ["Si", 0.7749, 0.5771, 0.5744], ["O", 0.8936, 0.8859, 0.4376], ["O", 0.7768, 0.626, 0.6203]]}, "structure_after_r2scan": {"lattice_angstrom": [[11.361, 0.0, 0.0], [0.0, 11.361, 0.0], [0.0, 0.0, 32.805]], "sites_fractional": [["Ge", 0.982, 0.9765, 0.416], ["Ge", 0.2447, 0.328, 0.457], ["Ge", 0.959, 0.5146, 0.4357], ["Ge", 0.2742, 0.7735, 0.4314], ["Ge", 0.4727, 0.0025, 0.454], ["Ge", 0.7799, 0.2788, 0.4326], ["Ge", 0.4925, 0.4783, 0.4345], ["Ge", 0.7594, 0.7935, 0.427], ["Ge", 0.1217, 0.3923, 0.3968], ["Ge", 0.4011, 0.1001, 0.3894], ["Ge", 0.1264, 0.8578, 0.3836], ["Ge", 0.3834, 0.6268, 0.3923], ["Ge", 0.6234, 0.3677, 0.3908], ["Ge", 0.8738, 0.136, 0.3865], ["Ge", 0.5976, 0.9101, 0.3924], ["Ge", 0.8568, 0.6341, 0.3863], ["Ge", 0.0081, 0.2577, 0.3476], ["Ge", 0.2521, 0.0002, 0.3468], ["Ge", 0.9948, 0.7414, 0.3434], ["Ge", 0.2527, 0.504, 0.3491], ["Ge", 0.4977, 0.2456, 0.3465], ["Ge", 0.7472, 0.0036, 0.3466], ["Ge", 0.5051, 0.7544, 0.348], ["Ge", 0.7425, 0.4955, 0.346], ["Ge", 0.125, 0.125, 0.303], ["Ge", 0.375, 0.375, 0.303], ["Ge", 0.125, 0.625, 0.303], ["Ge", 0.375, 0.875, 0.303], ["Ge", 0.625, 0.125, 0.303], ["Ge", 0.875, 0.375, 0.303], ["Ge", 0.625, 0.625, 0.303], ["Ge", 0.875, 0.875, 0.303], ["Ge", 0.0, 0.0, 0.2597], ["Ge", 0.25, 0.25, 0.2597], ["Ge", 0.0, 0.5, 0.2597], ["Ge", 0.25, 0.75, 0.2597], ["Ge", 0.5, 0.0, 0.2597], ["Ge", 0.75, 0.25, 0.2597], ["Ge", 0.5, 0.5, 0.2597], ["Ge", 0.75, 0.75, 0.2597], ["Ge", 0.125, 0.375, 0.2164], ["Ge", 0.375, 0.125, 0.2164], ["Ge", 0.125, 0.875, 0.2164], ["Ge", 0.375, 0.625, 0.2164], ["Ge", 0.625, 0.375, 0.2164], ["Ge", 0.875, 0.125, 0.2164], ["Ge", 0.625, 0.875, 0.2164], ["Ge", 0.875, 0.625, 0.2164], ["Ge", 0.0, 0.25, 0.1732], ["Ge", 0.25, 0.0, 0.1732], ["Ge", 0.0, 0.75, 0.1732], ["Ge", 0.25, 0.5, 0.1732], ["Ge", 0.5, 0.25, 0.1732], ["Ge", 0.75, 0.0, 0.1732], ["Ge", 0.5, 0.75, 0.1732], ["Ge", 0.75, 0.5, 0.1732], ["Ge", 0.125, 0.125, 0.1299], ["Ge", 0.375, 0.375, 0.1299], ["Ge", 0.125, 0.625, 0.1299], ["Ge", 0.375, 0.875, 0.1299], ["Ge", 0.625, 0.125, 0.1299], ["Ge", 0.875, 0.375, 0.1299], ["Ge", 0.625, 0.625, 0.1299], ["Ge", 0.875, 0.875, 0.1299], ["Ge", 0.9943, 0.0047, 0.0844], ["Ge", 0.2556, 0.2501, 0.0841], ["Ge", 0.0085, 0.4949, 0.0876], ["Ge", 0.2364, 0.7625, 0.0873], ["Ge", 0.5082, 0.9938, 0.0878], ["Ge", 0.7402, 0.2501, 0.0852], ["Ge", 0.4971, 0.5026, 0.087], ["Ge", 0.7487, 0.7473, 0.0879], ["Ge", 0.1306, 0.3772, 0.0392], ["Ge", 0.3919, 0.1191, 0.0447], ["Ge", 0.112, 0.8795, 0.0378], ["Ge", 0.3624, 0.6297, 0.0504], ["Ge", 0.6149, 0.3789, 0.0409], ["Ge", 0.8514, 0.1134, 0.0411], ["Ge", 0.6212, 0.8621, 0.0429], ["Ge", 0.8787, 0.6221, 0.0497], ["Ge", 0.969, 0.2636, 0.0085], ["Ge", 0.2773, 0.9865, 0.0026], ["Ge", 0.9798, 0.7379, 0.9987], ["Ge", 0.2259, 0.5475, 0.0011], ["Ge", 0.5236, 0.2285, 0.9957], ["Ge", 0.7541, 0.9509, 0.9933], ["Ge", 0.4627, 0.7631, 0.0055], ["Ge", 0.7768, 0.4794, 0.0077], ["O", 0.9464, 0.6548, 0.9534], ["Si", 0.8173, 0.3237, 0.5915], ["O", 0.9919, 0.2524, 0.6824], ["O", 0.1532, 0.8281, 0.6016], ["Si", 0.9555, 0.5527, 0.7193], ["Si", 0.1234, 0.751, 0.7395], ["O", 0.989, 0.2009, 0.4891], ["O", 0.3516, 0.7677, 0.635], ["O", 0.125, 0.6621, 0.0025], ["O", 0.3345, 0.7676, 0.5542], ["O", 0.4906, 0.907, 0.805], ["Si", 0.8763, 0.4372, 0.7985], ["O", 0.8618, 0.6267, 0.5516], ["O", 0.3713, 0.0268, 0.6711], ["O", 0.32, 0.2679, 0.8003], ["Si", 0.8853, 0.6959, 0.5095], ["O", 0.6612, 0.3334, 0.9051], ["Si", 0.1741, 0.3352, 0.9013], ["Si", 0.0163, 0.3654, 0.6546], ["Si", 0.5395, 0.3905, 0.8896], ["O", 0.3574, 0.898, 0.4438], ["Si", 0.6151, 0.9711, 0.9019], ["O", 0.9333, 0.0698, 0.8279], ["O", 0.2183, 0.3294, 0.9501], ["Si", 0.5045, 0.0523, 0.6874], ["O", 0.3839, 0.0801, 0.8389], ["Si", 0.4774, 0.6033, 0.8481], ["O", 0.9055, 0.4529, 0.7506], ["O", 0.0344, 0.3066, 0.8995], ["O", 0.6306, 0.1109, 0.8944], ["Si", 0.4243, 0.5871, 0.9352], ["Si", 0.967, 0.9366, 0.7058], ["O", 0.6673, 0.2974, 0.7388], ["O", 0.7422, 0.4379, 0.5781], ["O", 0.5424, 0.2113, 0.8004], ["O", 0.2606, 0.7126, 0.4812], ["Si", 0.8209, 0.6229, 0.9332], ["Si", 0.5988, 0.1824, 0.7571], ["O", 0.0924, 0.2364, 0.8158], ["O", 0.1999, 0.7852, 0.7789], ["O", 0.4312, 0.2283, 0.9518], ["O", 0.4815, 0.9343, 0.8897], ["O", 0.0029, 0.4848, 0.6799], ["O", 0.6604, 0.9461, 0.9482], ["Si", 0.9578, 0.1949, 0.8062], ["O", 0.7574, 0.7411, 0.9165], ["O", 0.6909, 0.0744, 0.7602], ["O", 0.9446, 0.8212, 0.5207], ["O", 0.7317, 0.5562, 0.9637], ["Si", 0.9804, 0.1861, 0.9196], ["O", 0.0906, 0.0159, 0.5228], ["Si", 0.0397, 0.1882, 0.7229], ["O", 0.154, 0.2601, 0.7411], ["O", 0.3422, 0.3317, 0.5474], ["O", 0.2921, 0.5696, 0.9526], ["O", 0.5478, 0.4922, 0.729], ["O", 0.5038, 0.668, 0.9653], ["O", 0.2093, 0.4484, 0.8744], ["Si", 0.3001, 0.0575, 0.629], ["Si", 0.5598, 0.7925, 0.7883], ["O", 0.8322, 0.7241, 0.8411], ["O", 0.1933, 0.4959, 0.5725], ["O", 0.8591, 0.0361, 0.5221], ["O", 0.8385, 0.1855, 0.9165], ["Si", 0.189, 0.3047, 0.7876], ["Si", 0.2911, 0.6846, 0.6691], ["O", 0.876, 0.374, 0.9867], ["Si", 0.6995, 0.9495, 0.7363], ["O", 0.5948, 0.5346, 0.4729], ["O", 0.6375, 0.6221, 0.5506], ["O", 0.1488, 0.3641, 0.6375], ["O", 0.4257, 0.6517, 0.8911], ["O", 0.9647, 0.5217, 0.826], ["O", 0.3064, 0.8526, 0.847], ["O", 0.5877, 0.9451, 0.704], ["O", 0.1938, 0.4286, 0.4946], ["O", 0.9313, 0.3672, 0.6156], ["O", 0.8619, 0.4017, 0.4516], ["Si", 0.6023, 0.2374, 0.6327], ["Si", 0.9672, 0.9541, 0.5379], ["Si", 0.8615, 0.1758, 0.5109], ["O", 0.3236, 0.1887, 0.6132], ["Si", 0.6149, 0.6462, 0.5027], ["O", 0.2539, 0.2155, 0.8923], ["O", 0.3427, 0.9648, 0.5941], ["O", 0.2131, 0.5867, 0.646], ["O", 0.8775, 0.8641, 0.9844], ["Si", 0.7969, 0.8159, 0.8772], ["O", 0.9071, 0.9, 0.8859], ["O", 0.6265, 0.6706, 0.6875], ["O", 0.1797, 0.4468, 0.7952], ["O", 0.3727, 0.8743, 0.9832], ["O", 0.0413, 0.0749, 0.8964], ["O", 0.3985, 0.3628, 0.4538], ["O", 0.6827, 0.8407, 0.7682], ["Si", 0.6275, 0.3946, 0.7057], ["Si", 0.1037, 0.1144, 0.4867], ["O", 0.1584, 0.0379, 0.6333], ["O", 0.2239, 0.191, 0.4836], ["O", 0.7346, 0.4636, 0.6829], ["O", 0.972, 0.9599, 0.5867], ["O", 0.0151, 0.8415, 0.7375], ["O", 0.5737, 0.1066, 0.6484], ["O", 0.8559, 0.2533, 0.5514], ["O", 0.8395, 0.5433, 0.8927], ["Si", 0.2957, 0.8305, 0.5954], ["O", 0.0966, 0.0382, 0.4456], ["Si", 0.3894, 0.3, 0.5928], ["O", 0.5604, 0.6996, 0.8257], ["O", 0.7449, 0.7146, 0.4871], ["O", 0.2086, 0.7589, 0.6997], ["Si", 0.2243, 0.5301, 0.8334], ["O", 0.9922, 0.8901, 0.6598], ["O", 0.8566, 0.6442, 0.7011], ["O", 0.3706, 0.5543, 0.5247], ["O", 0.4985, 0.729, 0.4985], ["O", 0.0622, 0.6223, 0.7409], ["O", 0.2513, 0.0809, 0.9597], ["O", 0.3625, 0.5585, 0.8227], ["O", 0.7394, 0.2408, 0.6207], ["O", 0.564, 0.4942, 0.8572], ["O", 0.9622, 0.6177, 0.4783], ["O", 0.4787, 0.4553, 0.9287], ["Si", 0.0696, 0.9302, 0.6212], ["O", 0.0879, 0.894, 0.84], ["Si", 0.846, 0.5834, 0.8459], ["Si", 0.4242, 0.2128, 0.8282], ["O", 0.052, 0.0509, 0.7109], ["O", 0.4572, 0.2946, 0.8668], ["Si", 0.2287, 0.4691, 0.62], ["O", 0.1661, 0.6602, 0.8422], ["O", 0.8703, 0.3041, 0.8161], ["O", 0.5279, 0.271, 0.5921], ["Si", 0.7453, 0.6042, 0.6731], ["Si", 0.9966, 0.9841, 0.8619], ["O", 0.3957, 0.6176, 0.6916], ["Si", 0.3646, 0.6935, 0.5143], ["Si", 0.1878, 0.7971, 0.8282], ["O", 0.8262, 0.9486, 0.7132], ["O", 0.7605, 0.5116, 0.8134], ["Si", 0.4157, 0.9433, 0.8457], ["O", 0.6895, 0.902, 0.8668], ["O", 0.563, 0.3288, 0.6681], ["O", 0.9402, 0.1831, 0.7576], ["O", 0.3621, 0.4175, 0.6198], ["O", 0.0187, 0.1781, 0.9667], ["O", 0.66, 0.1919, 0.9705], ["O", 0.4948, 0.7195, 0.7522], ["Si", 0.2941, 0.2046, 0.9407], ["Si", 0.5171, 0.6272, 0.716], ["O", 0.4959, 0.1454, 0.7247], ["Si", 0.6989, 0.2064, 0.9222], ["O", 0.755, 0.2047, 0.4796], ["Si", 0.2737, 0.4525, 0.5346], ["Si", 0.7504, 0.5788, 0.5779], ["O", 0.8769, 0.8841, 0.4429], ["O", 0.7588, 0.6272, 0.6241]]}, "definitions": "The barrier for holes is the channel's valence edge less the insulator's, and that for electrons is the insulator's conduction edge less the channel's. By our own rule, the glass's valence edge passes over one filled level for every 20 anions, which in oxides usually puts it 0.2 to 0.7 eV under the highest, and with nitrogen can put it further. Its conduction edge passes over up to as many empty levels that are spread over fewer than ten atoms.", "run_times": ["r²SCAN and HSE06 on the channel's crystal in our DFT code (8 atoms): 44 s on 16 vCPUs (Intel Xeon).", "melt, quench and vibrations of the glass with PET-MAD, 6 runs (117 atoms): 2,438 to 2,602 s each on 4 vCPUs (AMD EPYC).", "r²SCAN relaxation of the glass in our DFT code, 6 runs (117 atoms): 114 to 294 s each on 16 vCPUs (AMD EPYC, Intel Xeon).", "levels of the glass in our DFT code, once with HSE06 and twice with dielectric-dependent PBE0, 6 runs (117 atoms): 205 to 374 s each on 16 vCPUs (AMD EPYC, Intel Xeon).", "melt and quench of the insulator on the channel with PET-MAD, 10 runs (245 atoms): 572 to 2,098 s each on 16 vCPUs (AMD EPYC, Intel Xeon).", "r²SCAN relaxation of the stack in our DFT code, 10 runs (245 atoms): 222 to 817 s each on 16 vCPUs (AMD EPYC, Intel Xeon)."]}